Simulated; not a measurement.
{"formula": "GaVMoO6", "space_group": "P4_2nm", "property": "Bader charges", "method": {"name": "r²SCAN+U (U = 1 eV on V and 2.7 eV on Mo), with Bader's analysis of the density", "program": "our DFT code", "known_error": "In our tests on over 100 crystals, our DFT code's and VASP's mean charges of an element differed by 0.01 e in the median, and by about 0.3 e at most, in perchlorates, where our DFT code's match a calculation with all the electrons."}, "notes": ["A Bader charge is not an oxidation state: in a salt it's usually smaller, and in an alloy it also counts how the atoms share the space.", "Our own script averages the atoms' charges, and gives any maximum of the density on a bond between two like atoms of a non-metal or metalloid to those atoms.", "The remaining notes are on the crystal's structure and ground state.", "The gap in r²SCAN+U may be too narrow, but a U on Mo or W can also open a gap in a crystal that is really a metal.", "r²SCAN+U can choose the wrong magnetic order, or give one to a crystal that really has none.", "A U can give moments to a compound with one d electron that really has none, as it does the metal SrVO₃, and VO₂, whose ions really pair."], "values": {"mean_charges_e": {"Ga": 2.04, "V": 2.26, "Mo": 2.72, "O": -1.17}, "mean_basin_volumes_Å3": {"Ga": 7.0, "V": 6.9, "Mo": 9.3, "O": 11.6}}, "structure": {"cell": {"a": 4.502, "c": 9.159}, "sites": [["Ga", "2a", 0, 0, 0], ["V", "2a", 0, 0, 0.3369], ["Mo", "2a", 0, 0, 0.665], ["O", "4c", 0.1957, 0.1957, 0.4982], ["O", "4c", 0.201, 0.201, 0.1691], ["O", "4c", 0.2054, 0.2054, 0.8336]], "relaxed_in": "r²SCAN+U (U = 1 eV on V and 2.7 eV on Mo)", "starting_structure": "a calculated one from the Alexandria database"}, "ground_state": {"method": "r²SCAN+U", "program": "our DFT code", "energy_above_hull_meV_per_atom": 18, "magnetic_order": "antiferromagnetic"}, "run_times": {"this_property": ["Our DFT code, r²SCAN+U single point with Bader charges (36 atoms, 100 k-points, spin-polarised): 37 s on 16 vCPUs (AMD EPYC)."]}}